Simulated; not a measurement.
{"formula": "BiVO4", "space_group": "Pbcn", "property": "Raman spectrum", "method": {"name": "harmonic modes at Γ, from force constants, Born charges and Raman tensors by perturbation theory in r²SCAN, with Placzek's formula for a powder's areas at 532 nm and 300 K, off resonance", "program": "The DFT code, with our own scripts for the modes, their symmetries and their areas", "known_error": "In our tests on 40 insulators, half of 110 measured Raman lines were met within 1.4%, and nine in ten within 7%; the line of largest area was the one that is measured strongest in 8 of 10 crystals (whose spectra we took from memory), and no efficiency was set against a measured one."}, "notes": ["Strongest means of largest area. Widths aren't calculated, and a narrow line may stand taller.", "Only a few kinds of bond are examined in naming a mode's motion, so it may also stretch others.", "The vibrations are calculated without spin–orbit coupling, which can shift them with such heavy atoms.", "The remaining notes are on the crystal's structure and ground state.", "A real form can lie above another if it is made at high pressure or temperature. DFT can also misrank two forms, as r²SCAN puts rutile above anatase, and hcp Co above bcc.", "With spin–orbit coupling a gap in r²SCAN is usually too narrow, so it needn't be nearer the real one than the gap without."], "caution": "Some of these results are doubtful; see the notes after them.", "structure": {"cell": {"a": 5.023, "b": 11.979, "c": 5.307}, "sites": [["Bi", "4c", 0, 0.1148, 0.25], ["V", "4c", 0, 0.3935, 0.25], ["O", "8d", 0.1467, 0.3076, 0.0436], ["O", "8d", 0.2442, 0.0343, 0.9154]], "relaxed_in": "r²SCAN", "starting_structure": "a measured one from the Crystallography Open Database"}, "values": {"lines_allowed_by_symmetry": 36, "strongest_line_cm-1": 887, "strongest_line_percent_of_area": 27, "strongest_line_efficiency_1e-9_per_cm_per_sr": 1500, "total_efficiency_1e-9_per_cm_per_sr": 5700, "lines": [{"frequency_cm-1": 53, "symmetry": "B1g", "area_percent_of_strongest": 4, "kinetic_energy_and_motion": "Bi 68%, O 16%, V 16%"}, {"frequency_cm-1": 59, "symmetry": "B3g", "area_percent_of_strongest": 3, "kinetic_energy_and_motion": "Bi 95%"}, {"frequency_cm-1": 64, "symmetry": "B1g", "area_percent_of_strongest": "<1", "kinetic_energy_and_motion": "Bi 94%"}, {"frequency_cm-1": 72, "symmetry": "B3g", "area_percent_of_strongest": 4, "kinetic_energy_and_motion": "Bi 81%"}, {"frequency_cm-1": 91, "symmetry": "Ag", "area_percent_of_strongest": 75, "kinetic_energy_and_motion": "Bi 93%"}, {"frequency_cm-1": 106, "symmetry": "B3g", "area_percent_of_strongest": 4, "kinetic_energy_and_motion": "O 43%, V 41%, Bi 16%; shifts VO₄ groups"}, {"frequency_cm-1": 110, "symmetry": "B1g", "area_percent_of_strongest": 13, "kinetic_energy_and_motion": "O 38%, V 32%, Bi 30%"}, {"frequency_cm-1": 128, "symmetry": "B2g", "area_percent_of_strongest": "<1", "kinetic_energy_and_motion": "Bi 95%"}, {"frequency_cm-1": 151, "symmetry": "B1g", "area_percent_of_strongest": "<1", "kinetic_energy_and_motion": "O 92%; turns VO₄ groups"}, {"frequency_cm-1": 153, "symmetry": "B3g", "area_percent_of_strongest": "<1", "kinetic_energy_and_motion": "O 78%, V 17%"}, {"frequency_cm-1": 156, "symmetry": "Ag", "area_percent_of_strongest": 9, "kinetic_energy_and_motion": "O 85%; turns VO₄ groups"}, {"frequency_cm-1": 185, "symmetry": "B3g", "area_percent_of_strongest": "<1", "kinetic_energy_and_motion": "O 94%; turns VO₄ groups"}, {"frequency_cm-1": 188, "symmetry": "B2g", "area_percent_of_strongest": 1, "kinetic_energy_and_motion": "O 56%, V 39%; shifts VO₄ groups"}, {"frequency_cm-1": 189, "symmetry": "Ag", "area_percent_of_strongest": 31, "kinetic_energy_and_motion": "O 60%, V 38%; shifts VO₄ groups"}, {"frequency_cm-1": 214, "symmetry": "B1g", "area_percent_of_strongest": "<1", "kinetic_energy_and_motion": "O 65%, V 34%; shifts VO₄ groups"}, {"frequency_cm-1": 244, "symmetry": "B2g", "area_percent_of_strongest": "<1", "kinetic_energy_and_motion": "O 82%, V 18%; turns VO₄ groups"}, {"frequency_cm-1": 281, "symmetry": "B3g", "area_percent_of_strongest": "<1", "kinetic_energy_and_motion": "O 76%, V 23%; stretches Bi–O"}, {"frequency_cm-1": 306, "symmetry": "B1g", "area_percent_of_strongest": 3, "kinetic_energy_and_motion": "O 82%, V 17%; turns VO₄ groups"}, {"frequency_cm-1": 342, "symmetry": "Ag", "area_percent_of_strongest": 17, "kinetic_energy_and_motion": "O 99%; bends VO₄ groups"}, {"frequency_cm-1": 356, "symmetry": "Ag", "area_percent_of_strongest": 55, "kinetic_energy_and_motion": "O 99%; bends VO₄ groups"}, {"frequency_cm-1": 359, "symmetry": "B2g", "area_percent_of_strongest": 8, "kinetic_energy_and_motion": "O 99%; bends VO₄ groups"}, {"frequency_cm-1": 370, "symmetry": "B2g", "area_percent_of_strongest": "<1", "kinetic_energy_and_motion": "O 99%; bends VO₄ groups"}, {"frequency_cm-1": 380, "symmetry": "B3g", "area_percent_of_strongest": "<1", "kinetic_energy_and_motion": "O 67%, V 33%; bends VO₄ groups"}, {"frequency_cm-1": 387, "symmetry": "B1g", "area_percent_of_strongest": "<1", "kinetic_energy_and_motion": "O 71%, V 29%; bends VO₄ groups"}, {"frequency_cm-1": 400, "symmetry": "B1g", "area_percent_of_strongest": "<1", "kinetic_energy_and_motion": "O 95%; bends VO₄ groups"}, {"frequency_cm-1": 412, "symmetry": "B3g", "area_percent_of_strongest": "<1", "kinetic_energy_and_motion": "O 94%; bends VO₄ groups"}, {"frequency_cm-1": 415, "symmetry": "Ag", "area_percent_of_strongest": 13, "kinetic_energy_and_motion": "O 92%; bends VO₄ groups"}, {"frequency_cm-1": 418, "symmetry": "B2g", "area_percent_of_strongest": "<1", "kinetic_energy_and_motion": "O 93%; bends VO₄ groups"}, {"frequency_cm-1": 681, "symmetry": "B3g", "area_percent_of_strongest": 6, "kinetic_energy_and_motion": "O 69%, V 30%; stretches V–O antisymmetrically"}, {"frequency_cm-1": 682, "symmetry": "B1g", "area_percent_of_strongest": 2, "kinetic_energy_and_motion": "O 70%, V 30%; stretches V–O antisymmetrically"}, {"frequency_cm-1": 725, "symmetry": "Ag", "area_percent_of_strongest": 2, "kinetic_energy_and_motion": "O 79%, V 20%; stretches V–O"}, {"frequency_cm-1": 741, "symmetry": "B2g", "area_percent_of_strongest": 6, "kinetic_energy_and_motion": "O 84%, V 16%; stretches V–O"}, {"frequency_cm-1": 805, "symmetry": "B1g", "area_percent_of_strongest": 1, "kinetic_energy_and_motion": "O 66%, V 33%; stretches V–O antisymmetrically"}, {"frequency_cm-1": 822, "symmetry": "B3g", "area_percent_of_strongest": "<1", "kinetic_energy_and_motion": "O 67%, V 33%; stretches V–O antisymmetrically"}, {"frequency_cm-1": 887, "symmetry": "Ag", "area_percent_of_strongest": 100, "kinetic_energy_and_motion": "O 83%, V 16%; stretches V–O"}, {"frequency_cm-1": 897, "symmetry": "B2g", "area_percent_of_strongest": 15, "kinetic_energy_and_motion": "O 83%, V 17%; stretches V–O"}], "optical_modes_by_where_symmetry_allows_them": {"Raman": "8Ag + 10B1g + 8B2g + 10B3g", "infrared": "9B1u + 7B2u + 9B3u", "neither Raman nor infrared": "8Au"}, "mean_electronic_permittivity": 5.64}, "ground_state": {"method": "r²SCAN", "program": "dft", "energy_above_hull_meV_per_atom": 8, "magnetic_order": "none"}, "notes_on_the_results": {"notes": ["The line at 91 cm⁻¹ is 75% as strong as the strongest, so the calculation's error could make them change places.", "In the vibration at 887 cm⁻¹, with the largest move of an atom taken as 0.1 Å, the first-order changes of length include +0.01 to +0.12 Å for V–O (1.67 to 1.78 Å long, and changing most at 1.67) and −0.05 to −0.01 Å for Bi–O (2.34 to 2.66 Å long, and changing most at 2.54).", "For the three strongest lines, the sites with at least 15% of the kinetic energy are: O1 (79%) and V (16%) in the Ag line at 887 cm⁻¹; Bi (93%) in the Ag line at 91 cm⁻¹; O2 (80%) and O1 (19%) in the Ag line at 356 cm⁻¹. An element's sites are numbered in the structure's order.", "With a least direct gap of only 2.85 eV in r²SCAN, the Raman strengths are rough, and in our test a gap of 1.2 eV gave ZnO the wrong strongest line. They grow fast as a gap narrows, so any error in the gap shows in them, and a laser of 2.33 eV that is near the real gap, or above it, gives other strengths, by resonance.", "The lowest frequency is too near zero to tell whether the crystal would distort, since for such a vibration a real one under 20 cm⁻¹ can't be told from an imaginary one.", "The polar mode at 19 cm⁻¹ is so soft that a small error in the forces would move it far.", "A separate calculation of its harmonic spectrum, by frozen waves, found no imaginary mode at its own wavevectors.", "The remaining notes are on the crystal's structure and ground state.", "The crystal lies 8 meV per atom above another structure of this formula, one from the Materials Project in space group I4_1/a.", "Without spin–orbit coupling, a wide gap in r²SCAN of an oxide of Bi is typically within about 10% of the measured edge of absorption."]}, "run_times": {"this_property": ["r²SCAN DFPT Γ-point phonons, permittivity and Born charges with their ground state (24 atoms, 48 k-points, further k-points of its own for the field's response): 6.5 min on 16 vCPUs (Intel Xeon).", "r²SCAN DFPT Γ-point phonons with their ground state (24 atoms, 192 k-points): 4.4 min on 16 vCPUs (Intel Xeon).", "r²SCAN DFPT Raman tensors and χ⁽²⁾ with their ground state (24 atoms, 50 k-points, further k-points of its own for the field's response): 2.2 min on 16 vCPUs (AMD EPYC).", "Together these used 3.5 vCPU-hours."]}}